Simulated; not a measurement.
{"material": "amorphous SiO₂/largely crystalline HfO₂ with an oxide layer of 75% Pm and 25% Pb", "family": "dipole layers between amorphous silica and largely crystalline hafnia", "design": {"dopant": "Pm", "codopant": "Pb", "share": 25}, "added_cations_1e14_per_cm2": {"Pb": 1.81, "Pm": 5.44}, "method": "Learned potentials made this structure. NEP89 quenched the two films, and PET-MAD relaxed them, and then, with every mass set to 25 u, melted the middle of the stack at 5000 K, held it at 3200 K for 4.5 ps, cooled it to 1400 K in 9 ps and then to 100 K, and relaxed it. r²SCAN in our DFT code at 500 eV (PAW, Γ point, dipole correction) then relaxed it for up to 12 steps, towards 0.12 eV/Å. Atoms tagged 0 stayed where the potentials put them, and those tagged 2 moved as one body. The undoped stacks' and crystalline oxides' values were calculated beforehand in our DFT code, with the same PAW files. A threshold shift is the vacuum step of a blank, which is the same stack with a layer of HfO₂, less this stack's. The learned potential is poor for open 4f shells, so it melted La in place of Pm, and only the DFT relaxation tells the two apart. There Pm is trivalent, with its 4f electrons held in the core, so their levels are left out of the gap.", "check_against_measurements": "This method missed its check: for six elements, differences between mean shifts were 0.32 V off, where 0.25 was allowed and predicting no change gives 0.44. That supports a large change's direction, and not its size. The other quantities are unchecked. No measured shift was compared for Pb. No measured shift was compared for Pm.", "limits": "There is no silicon channel, gate metal or fixed charge, and the layer was put at the interface by hand. The potentials have no explicit long-range electrostatics. PET-MAD's energies favour large dipoles more than r²SCAN's do, so it probably exaggerates differences between layers. The slab's free faces can set its gap. The melt's height is fixed by an assumed volume for each oxide, which the added thickness mostly repeats.", "note": "This is one small glass. Its step scatters from glass to glass by 0.6 to 1.2 V, depending on the layer, so only the mean of many is a prediction. A state's shares are as our DFT code divides it among the atoms, and another division would give other shares.", "caution": "Some of these results are doubtful; see the notes after them.", "zero_of_the_shifts": "The blank only adds HfO₂ to HfO₂, which should shift nothing, yet its vacuum step lies 0.26 ± 0.05 V from that of the stack with no layer, for an unknown cause. So the zero of these shifts is unsure by about that much, and those from the blank were mostly more negative than the measured ones.", "threshold_shift_of_all_cells_V": {"mean": -0.621, "standard_error": 0.069, "cells": 128, "mean_from_the_stack_with_no_layer": -0.356}, "r2SCAN": {"vacuum_step_hafnia_less_silica_eV": -0.115, "slab_gap_eV": 2.871, "highest_filled_state_shares": {"Si": 0.0, "O": 0.95, "Hf": 0.05, "Pm": 0.0, "Pb": 0.0}, "lowest_empty_state_shares": {"Si": 0.03, "O": 0.39, "Hf": 0.01, "Pm": 0.2, "Pb": 0.38}, "threshold_shift_V": -1.49, "largest_force_left_eV_per_angstrom": 0.089, "dopants": {"Pb": {"effective_coordination_number": 4.68, "oxygen_bond_angstrom": 2.528, "share_of_its_oxygens_on_Si": 0.9, "share_of_its_oxygens_on_Hf": 0.3}, "Pm": {"effective_coordination_number": 4.88, "oxygen_bond_angstrom": 2.346, "share_of_its_oxygens_on_Si": 0.52, "share_of_its_oxygens_on_Hf": 0.52}}, "Si_O_Si_bridges": 39, "oxygens_on_one_Si": 18, "O_O_bonds": 0}, "structure_from_the_learned_potentials": {"cell_angstrom": [10.5, 10.5, 30.0], "elements": "Si Si O O Si O O Si O Si Si Si O O O O Si Si O O O O Si O O O O O Si O Si O O O O O Si O Si O Si O O O O O O O O O Si O Si Si Si Si O Si O O O O O Si Si O O O O O O Si O Hf O Hf O O O O O O O O O Hf O Hf Hf O O O O O O Hf Hf O Hf Hf O O O O O O Hf Hf O Hf Hf Hf O O Hf O Hf O O Hf O Hf O O Hf Hf O Hf O O O O O O Hf O O O O Hf O Hf O O Pm Pm O Pm Pm Pm Pm O O O O O Pb O O Pb O O O", "tags": "0110000100011010001011010101101001010110101110000001011100011110110101012221211111212112122112121111211222211121222122222222121122211122112211111111111111111111111", "positions_angstrom": [[4.136, 7.156, 6.578], [5.76, 10.022, 13.196], [7.847, 3.174, 11.576], [8.192, 3.64, 8.896], [0.783, 10.255, 6.23], [3.46, 0.611, 9.262], [5.888, 6.121, 8.797], [2.79, 6.561, 10.971], [10.328, 5.417, 8.175], [1.398, 2.364, 6.724], [1.23, 7.497, 6.149], [10.071, 8.38, 13.583], [7.527, 7.1, 12.013], [1.045, 3.868, 6.3], [2.566, 2.721, 10.237], [9.166, 0.664, 9.095], [3.33, 0.616, 7.655], [4.938, 7.411, 9.193], [2.449, 7.104, 12.407], [4.761, 0.127, 7.115], [10.08, 6.994, 12.692], [1.034, 9.101, 13.834], [5.347, 4.935, 7.774], [2.835, 0.694, 12.05], [4.253, 4.158, 8.684], [9.327, 9.522, 12.616], [7.31, 9.97, 7.331], [1.485, 6.535, 10.013], [8.792, 6.143, 12.207], [4.71, 5.647, 6.459], [8.802, 3.751, 10.391], [0.608, 2.029, 8.104], [0.932, 1.259, 5.594], [1.0, 0.605, 10.301], [3.703, 7.352, 8.137], [3.366, 5.05, 11.034], [5.804, 9.42, 7.399], [4.923, 3.003, 11.265], [9.724, 2.708, 15.43], [8.168, 1.87, 6.95], [10.492, 1.544, 9.478], [9.794, 10.191, 6.826], [6.315, 9.852, 11.724], [5.276, 1.128, 13.368], [5.576, 3.506, 17.119], [0.265, 6.257, 5.706], [1.03, 7.616, 7.778], [5.348, 8.243, 6.331], [2.071, 10.156, 7.248], [5.714, 8.797, 8.903], [7.937, 3.423, 7.323], [10.092, 2.763, 10.443], [8.584, 0.428, 7.573], [2.58, 1.112, 10.547], [3.827, 3.742, 10.253], [4.87, 2.044, 17.235], [6.418, 3.913, 7.146], [10.377, 4.962, 6.613], [2.784, 7.264, 5.721], [4.172, 7.41, 10.585], [9.291, 8.031, 14.963], [9.201, 5.222, 10.914], [8.366, 5.089, 13.431], [0.256, 6.779, 8.944], [4.968, 2.7, 12.893], [4.412, 9.17, 13.639], [2.973, 2.084, 7.025], [9.539, 7.62, 9.543], [0.846, 8.879, 5.379], [8.857, 2.599, 13.956], [8.918, 4.305, 6.368], [7.818, 3.563, 13.16], [3.565, 0.361, 24.557], [10.185, 7.358, 23.094], [6.051, 2.109, 22.794], [8.871, 5.621, 20.349], [6.049, 5.608, 22.801], [4.288, 1.694, 18.726], [6.77, 2.246, 19.595], [7.54, 7.213, 20.199], [10.077, 1.139, 15.655], [2.135, 9.054, 18.764], [0.8, 9.107, 22.801], [6.17, 1.009, 17.232], [0.798, 5.609, 22.807], [2.691, 7.605, 14.271], [2.51, 3.956, 19.911], [2.272, 2.109, 24.186], [5.983, 0.218, 19.269], [8.814, 3.857, 24.562], [8.775, 2.114, 22.598], [1.446, 6.257, 14.973], [9.951, 0.39, 20.837], [3.528, 2.116, 22.602], [0.54, 3.658, 15.406], [10.185, 3.858, 23.09], [6.544, 7.077, 18.325], [7.641, 6.556, 16.717], [3.475, 2.349, 20.481], [8.548, 1.902, 20.547], [6.05, 9.108, 22.798], [7.457, 4.978, 18.953], [9.49, 3.778, 20.908], [3.526, 9.106, 22.605], [3.563, 3.858, 24.56], [8.772, 5.608, 22.605], [2.271, 5.607, 24.19], [3.535, 8.0, 17.521], [1.934, 6.694, 17.613], [0.83, 7.42, 19.169], [2.271, 9.107, 24.189], [3.384, 9.147, 20.521], [8.814, 0.361, 24.552], [8.812, 7.358, 24.564], [7.52, 9.107, 24.186], [10.012, 5.929, 18.686], [10.188, 0.359, 23.085], [6.373, 3.857, 24.611], [3.522, 5.608, 22.604], [7.522, 2.109, 24.182], [3.562, 7.358, 24.558], [4.938, 0.359, 23.087], [6.375, 0.36, 24.611], [1.122, 3.857, 24.617], [3.734, 5.644, 20.41], [7.52, 5.607, 24.188], [7.435, 0.102, 20.686], [7.429, 3.279, 17.977], [1.125, 0.359, 24.612], [1.122, 7.36, 24.621], [6.372, 7.359, 24.614], [3.642, 1.918, 16.204], [2.91, 8.958, 15.88], [2.268, 7.159, 20.506], [4.934, 3.858, 23.086], [8.774, 9.104, 22.603], [4.787, 3.921, 21.004], [4.676, 7.452, 21.042], [0.8, 2.11, 22.798], [4.935, 7.356, 23.088], [9.162, 2.048, 18.632], [8.596, 8.973, 20.34], [4.754, 0.294, 20.952], [4.616, 6.315, 18.642], [8.012, 8.912, 10.629], [0.708, 0.54, 18.808], [2.264, 0.639, 20.399], [3.09, 0.474, 14.45], [9.974, 5.914, 16.253], [2.921, 4.427, 15.465], [6.369, 7.205, 14.816], [6.816, 9.595, 14.37], [7.25, 9.126, 18.615], [4.152, 6.32, 14.838], [6.255, 3.504, 13.556], [3.626, 3.093, 13.677], [8.165, 10.0, 16.22], [4.606, 9.193, 18.91], [5.455, 7.937, 16.757], [0.123, 0.755, 12.982], [8.666, 3.556, 16.353], [10.008, 7.339, 20.932], [10.0, 9.002, 18.85]]}, "structure_after_r2SCAN": {"cell_angstrom": [10.5, 10.5, 30.0], "elements": "Si Si O O Si O O Si O Si Si Si O O O O Si Si O O O O Si O O O O O Si O Si O O O O O Si O Si O Si O O O O O O O O O Si O Si Si Si Si O Si O O O O O Si Si O O O O O O Si O Hf O Hf O O O O O O O O O Hf O Hf Hf O O O O O O Hf Hf O Hf Hf O O O O O O Hf Hf O Hf Hf Hf O O Hf O Hf O O Hf O Hf O O Hf Hf O Hf O O O O O O Hf O O O O Hf O Hf O O Pm Pm O Pm Pm Pm Pm O O O O O Pb O O Pb O O O", "tags": "0110000100011010001011010101101001010110101110000001011100011110110101012221211111212112122112121111211222211121222122222222121122211122112211111111111111111111111", "positions_angstrom": [[4.136, 7.156, 6.578], [5.787, 10.09, 13.008], [7.831, 3.249, 11.527], [8.192, 3.64, 8.896], [0.783, 10.255, 6.23], [3.46, 0.611, 9.262], [5.888, 6.121, 8.797], [2.782, 6.556, 10.915], [10.328, 5.417, 8.175], [1.398, 2.364, 6.724], [1.23, 7.497, 6.149], [10.091, 8.494, 13.458], [7.521, 7.197, 11.832], [1.045, 3.868, 6.3], [2.556, 2.743, 10.21], [9.166, 0.664, 9.095], [3.33, 0.616, 7.655], [4.938, 7.411, 9.193], [2.345, 7.226, 12.258], [4.761, 0.127, 7.115], [10.052, 7.112, 12.564], [1.051, 9.219, 13.68], [5.347, 4.935, 7.774], [2.813, 0.753, 12.033], [4.253, 4.158, 8.684], [9.332, 9.636, 12.51], [7.31, 9.97, 7.331], [1.504, 6.454, 9.941], [8.779, 6.243, 12.08], [4.71, 5.647, 6.459], [8.82, 3.787, 10.369], [0.608, 2.029, 8.104], [0.932, 1.259, 5.594], [1.003, 0.613, 10.279], [3.703, 7.352, 8.137], [3.371, 5.055, 11.05], [5.804, 9.42, 7.399], [4.964, 3.009, 11.181], [9.81, 2.892, 15.309], [8.168, 1.87, 6.95], [10.489, 1.553, 9.477], [9.794, 10.191, 6.826], [6.353, 10.029, 11.534], [5.28, 1.186, 13.295], [5.538, 3.702, 16.767], [0.265, 6.257, 5.706], [1.03, 7.616, 7.778], [5.348, 8.243, 6.331], [2.071, 10.156, 7.248], [5.714, 8.797, 8.903], [7.937, 3.423, 7.323], [10.092, 2.774, 10.437], [8.584, 0.428, 7.573], [2.572, 1.137, 10.526], [3.825, 3.755, 10.243], [4.838, 2.237, 16.911], [6.418, 3.913, 7.146], [10.377, 4.962, 6.613], [2.784, 7.264, 5.721], [4.178, 7.396, 10.578], [9.372, 8.134, 14.86], [9.235, 5.263, 10.851], [8.313, 5.227, 13.323], [0.256, 6.779, 8.944], [4.991, 2.76, 12.814], [4.451, 9.22, 13.422], [2.973, 2.084, 7.025], [9.564, 7.656, 9.537], [0.846, 8.879, 5.379], [8.919, 2.737, 13.85], [8.918, 4.305, 6.368], [7.82, 3.672, 13.098], [3.548, 0.599, 24.205], [10.168, 7.596, 22.742], [6.034, 2.347, 22.442], [8.859, 5.847, 20.006], [6.032, 5.846, 22.449], [4.296, 1.945, 18.422], [6.767, 2.48, 19.264], [7.526, 7.434, 19.865], [10.231, 1.35, 15.568], [2.068, 9.312, 18.428], [0.783, 9.345, 22.449], [6.126, 1.196, 16.899], [0.78, 5.847, 22.455], [2.671, 7.691, 14.108], [2.474, 4.226, 19.569], [2.255, 2.347, 23.834], [5.944, 0.451, 18.958], [8.796, 4.095, 24.21], [8.757, 2.352, 22.246], [1.434, 6.343, 14.758], [9.923, 0.594, 20.498], [3.51, 2.354, 22.25], [0.588, 3.878, 15.236], [10.168, 4.097, 22.738], [6.53, 7.25, 18.008], [7.579, 6.682, 16.379], [3.415, 2.607, 20.137], [8.542, 2.122, 20.203], [6.033, 9.346, 22.446], [7.413, 5.193, 18.653], [9.481, 4.005, 20.54], [3.508, 9.345, 22.253], [3.546, 4.096, 24.208], [8.754, 5.846, 22.253], [2.254, 5.845, 23.838], [3.541, 8.193, 17.27], [1.92, 6.918, 17.319], [0.804, 7.674, 18.821], [2.254, 9.345, 23.837], [3.322, 9.422, 20.188], [8.797, 0.599, 24.2], [8.795, 7.596, 24.212], [7.503, 9.345, 23.834], [9.965, 6.181, 18.317], [10.171, 0.597, 22.733], [6.355, 4.095, 24.259], [3.505, 5.846, 22.252], [7.505, 2.347, 23.83], [3.545, 7.596, 24.206], [4.921, 0.597, 22.735], [6.358, 0.598, 24.259], [1.105, 4.095, 24.265], [3.707, 5.883, 20.087], [7.503, 5.845, 23.836], [7.409, 0.328, 20.345], [7.374, 3.513, 17.66], [1.108, 0.598, 24.26], [1.105, 7.598, 24.269], [6.355, 7.597, 24.262], [3.577, 2.077, 15.929], [2.932, 9.128, 15.618], [2.247, 7.421, 20.154], [4.917, 4.096, 22.734], [8.757, 9.343, 22.251], [4.76, 4.164, 20.652], [4.655, 7.693, 20.686], [0.783, 2.348, 22.446], [4.918, 7.594, 22.736], [9.155, 2.206, 18.29], [8.56, 9.198, 20.014], [4.715, 0.538, 20.615], [4.606, 6.518, 18.306], [8.105, 9.017, 10.64], [0.586, 0.719, 18.494], [2.222, 0.914, 20.014], [3.179, 0.498, 14.29], [9.952, 6.052, 15.992], [2.885, 4.529, 15.183], [6.282, 7.334, 14.591], [6.848, 9.588, 14.147], [7.21, 9.336, 18.275], [4.144, 6.397, 14.622], [6.268, 3.555, 13.505], [3.621, 3.206, 13.498], [8.118, 10.083, 16.075], [4.559, 9.442, 18.594], [5.45, 8.161, 16.473], [0.13, 0.904, 12.949], [8.727, 3.804, 16.141], [9.995, 7.574, 20.573], [9.929, 9.238, 18.478]]}, "notes_on_the_results": {"known_limit": "Where our DFT code holds a lanthanide's 4f shell in the core, it uses pslibrary's PAW files with an added f projector. That projector was set by agreement with VASP, so a repeat in VASP isn't wholly independent. "}, "run_times": ["melt and quench of 2 cells with the learned potential PET-MAD, 64 runs (163 atoms): 2,333 to 4,987 s each on 4 vCPUs (AMD EPYC, Intel Xeon).", "r²SCAN relaxation in our DFT code, 128 runs (163 atoms): 156 to 1,598 s each on 16 vCPUs (AMD EPYC, Intel Xeon).", "HSE06 single point in our DFT code, 4 runs (163 atoms): 1,265 to 1,348 s each on 16 vCPUs (AMD EPYC, Intel Xeon)."]}